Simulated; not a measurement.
{"formula": "K2UPuTe4", "space_group": "P2/m", "property": "magnetic ground state among collinear orders", "method": {"name": "r²SCAN+rVV10", "program": "dft", "known_error": "On compounds of Ce, Yb and the actinides in our tests, it told rightly whether a magnet has a net moment or is an antiferromagnet in 29 of 41, and gave moments to 30 of 43 that have no magnetic order."}, "notes": ["The moments are spins alone, and a site's is that within a sphere whose radius is about 0.4 of its atom's shortest bond.", "A label such as Te1 counts that element's sites, in the structure's order.", "The values with spin–orbit coupling rest on a further run, with no atom moved and the spins started along c. All the others leave it out. A small change in an actinide's spin doesn't show that the coupling matters little.", "The polarisation is averaged over about 0.1 eV.", "A partly filled 5f shell has several states in r²SCAN, and a calculation can end in one that is up to 0.1 eV per atom above the lowest, with another gap and another ranking of the magnetic orders. In our tests, r²SCAN's volumes for metals with moments on uranium, plutonium or americium ran from 6% too small to 15% too large.", "The moments on uranium and plutonium are the spins alone, without the orbital moment, which opposes the spin and is usually as large or larger. The real moments on uranium and plutonium, and their order, may be quite different, and in many such metals they vanish. With five 5f electrons plutonium's real moment is about 1 μB at most, and with six it is zero, so a larger spin here doesn't mean a larger real moment.", "r²SCAN+rVV10 can give a metal moments that are too large, or that the real one lacks, and can choose the wrong order."], "caution": "Some of these results are doubtful; see the notes after them.", "structure": {"cell": {"a": 7.917, "b": 4.579, "c": 8.512, "beta": 108.16}, "sites": [["K", "1a", 0, 0, 0], ["K", "1e", 0.5, 0.5, 0], ["U", "1f", 0, 0.5, 0.5], ["Pu", "1g", 0.5, 0, 0.5], ["Te", "2m", 0.2378, 0, 0.7167], ["Te", "2n", 0.2609, 0.5, 0.2842]], "relaxed_in": "r²SCAN+rVV10", "starting_structure": "a calculated one from the Alexandria database"}, "values": {"magnetic_order": "ferromagnetic", "kind_of_order_is_decided_in_this_method": false, "net_moment_μB_per_formula_unit": 8.0, "magnetisation_T": 0.32, "site_moments_μB": {"U": 2.69, "Pu": 5.08, "Te1": -0.06, "Te2": -0.07}, "spin_polarisation_at_fermi_level_percent": 100, "whole_band_gap_of_the_insulating_spin_eV": 2.27, "with_spin_orbit": {"sizes_of_spin_moments_μB": {"U": 2.57, "Pu": 4.9}, "net_spin_moment_μB_per_formula_unit": 7.76}, "without_it_on_the_same_k_points": {"sizes_of_spin_moments_μB": {"U": 2.7, "Pu": 5.08}, "net_spin_moment_μB_per_formula_unit": 8.0}, "list_of_orders": [{"order": "spins opposed in none of the U–U pairs at 4.57 Å, none of the Pu–Pu pairs at 4.57 Å, none of the Pu–U pairs at 4.59 Å and all at 8.49 Å", "energy_meV_per_magnetic_atom": -29}, {"order": "spins opposed in none of the U–U pairs at 4.57 Å, none of the Pu–Pu pairs at 4.57 Å, all of the Pu–U pairs at 4.59 Å and none at 8.49 Å", "energy_meV_per_magnetic_atom": -9.1}, {"order": "parallel spins", "energy_meV_per_magnetic_atom": 0}, {"order": "spins opposed in all of the U–U pairs at 4.57 Å, none of the Pu–Pu pairs at 4.57 Å, half of the Pu–U pairs at 4.59 Å and half at 8.49 Å", "energy_meV_per_magnetic_atom": 27}, {"order": "Pu opposed to U (spins opposed in none of the U–U pairs at 4.57 Å, none of the Pu–Pu pairs at 4.57 Å, all of the Pu–U pairs at 4.59 Å and all at 8.49 Å)", "energy_meV_per_magnetic_atom": 32}]}, "ground_state": {"method": "r²SCAN+rVV10", "program": "dft", "energy_above_hull_meV_per_atom": 0}, "notes_on_the_results": {"notes": ["By their coarse meshes of k-points, the list's energies can be several meV off.", "The magnetic order is undecided, since the lowest states are too close to rank with confidence. One of them has opposed spins and no net moment, and the values are for another.", "This is the lowest state found from eight collinear starts. The list's distances and energies, per U or Pu atom, are from rougher runs with fewer k-points, on the structure to which parallel spins first relaxed. With the two compared states relaxed and with the full k-points, the best other state lies 2.1 meV per U or Pu atom higher. The list leaves out further states, from +29 up.", "Parallel spins gain 8.8 meV per U or Pu atom by a distortion that changes the crystal's symmetry, to which an opposed order led, and the comparison allows for that. Much of that gain may come from another filling of the f orbitals, and not from the atoms' moves.", "A distortion to a lower symmetry shifts atoms by up to 0.01 Å, which is averaged out in the structure that is given.", "The list's differences are far larger than the final runs', so its states probably have other fillings of the orbitals, and those differences aren't couplings of the spins.", "It is a half-metal, with its gap in the minority spin. DFT can miss strong correlation in the 5f bands of uranium and plutonium, so the real states at the Fermi level may be quite different.", "Spin–orbit coupling takes the ground state's density of states at the Fermi level from 0.27 to 0.35 per eV per atom."]}}